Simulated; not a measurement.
{"formula": "Rb3Bi2ScS6", "space_group": "C2/m", "property": "orbital make-up of the electronic states", "method": {"name": "r²SCAN+rVV10, with Löwdin's projections of the states", "program": "our DFT code", "known_error": "In our tests on 61 crystals, our DFT code and VASP agreed within 0.05 eV on a centre and 1 point on a share nine times in ten, but another choice of orbitals often changes a share by 10 to 60% of itself, and typically moves a centre by 0.1 eV, or by 0.3 for an early metal's d and 0.7 for a metal's p."}, "notes": ["Our DFT code projects the states on free atoms' orbitals, made orthogonal by Löwdin's method, and our own script averages over energy, so counts and shares are approximate.", "A shell's centre is the mean energy of the middle 80% of its filled states, over all its element's atoms, and its marks are the means around their 10% and 90% points. Its count includes its share of the bonds, so a formally empty shell has one too.", "Energies are from the valence-band top, and states are counted down to −17 eV. A shell may have gaps between its marks, so its centre is a mean and needn't be a level. Weight in a distant band can pull a mark far out, and the centre too.", "The shares of the highest filled and the lowest empty state are means over any states that are degenerate with them. Those within 0.3 eV can differ, since a flatter band nearby can outweigh that state.", "The rest of the states lies in shells that aren't named, such as most elements' outer s, or in no orbital, as between the atoms. Most metals' empty p shells aren't projected on, so their neighbours' counts and shares take in part of that weight.", "The d shell of Sc is wide enough to take in part of the neighbours' states, so its weight in the filled states can be too high.", "These states are calculated without spin–orbit coupling, which would split Bi 6p and Rb 4p.", "The remaining notes are on the crystal's structure and ground state.", "Without spin–orbit coupling, the gap in r²SCAN+rVV10 of a compound of Pb, Bi or Po can be far wider than the real one, as it is in PbTe and Bi₂Te₃.", "With spin–orbit coupling a gap in r²SCAN+rVV10 is usually too narrow, so it needn't be nearer the real one than the gap without."], "values": {"filled_shells": {"Rb 4p": {"electrons_per_atom": 6.0, "centre_eV": -10.66, "lower_mark_eV": -11.2, "upper_mark_eV": -10.4}, "Bi 6s": {"electrons_per_atom": 2.0, "centre_eV": -9.63, "lower_mark_eV": -13.2, "upper_mark_eV": -2.4}, "Bi 6p": {"electrons_per_atom": 2.1, "centre_eV": null, "lower_mark_eV": null, "upper_mark_eV": -2.3}, "Sc 3d": {"electrons_per_atom": 1.5, "centre_eV": null, "lower_mark_eV": null, "upper_mark_eV": -0.8}, "S 3p": {"electrons_per_atom": 4.9, "centre_eV": -1.87, "lower_mark_eV": -3.7, "upper_mark_eV": -0.7}}, "shares_within_0.3_eV_of_the_valence_band_top_percent": {"S 3p": 82, "Bi 6s": 13, "Sc 3d": 2, "Bi 6p": 1, "the rest": 3}, "shares_within_0.3_eV_of_the_conduction_band_bottom_percent": {"Bi 6p": 60, "S 3p": 18, "Sc 3d": 2, "the rest": 20}, "shares_of_the_highest_filled_state_percent": {"S 3p": 85, "Bi 6s": 13, "the rest": 2}, "shares_of_the_lowest_empty_state_percent": {"Bi 6p": 60, "S 3p": 17, "the rest": 23}}, "structure": {"cell": {"a": 7.015, "b": 12.144, "c": 7.932, "beta": 107.16}, "sites": [["Rb", "2a", 0, 0, 0], ["Rb", "4g", 0, 0.3275, 0], ["Bi", "4h", 0, 0.1661, 0.5], ["Sc", "2d", 0, 0.5, 0.5], ["S", "4i", 0.253, 0, 0.6967], ["S", "8j", 0.2211, 0.3436, 0.6942]], "relaxed_in": "r²SCAN+rVV10", "starting_structure": "a calculated one from the Alexandria database"}, "ground_state": {"method": "r²SCAN+rVV10", "program": "our DFT code", "energy_above_hull_meV_per_atom": 4, "magnetic_order": "none"}, "notes_on_the_results": {"notes": ["Part of Bi 6p lies far down, among the s bands, which pull its lower mark down to −11.9 eV, and can pull its centre too, which comes out at −4.12 eV, so neither is given as a value.", "Part of Sc 3d lies far down, among the s bands, which pull its lower mark down to −8.9 eV, and can pull its centre too, which comes out at −2.34 eV, so neither is given as a value.", "The highest energy at which Rb 4p holds most of the states is −10.22 eV, with no empty range between that and the next filled states."]}, "run_times": {"this_property": ["Our DFT code, r²SCAN+rVV10 single point with density of states (12 atoms, 100 k-points, 800-point k-mesh for the density of states): 35 s on 16 vCPUs (Intel Xeon)."]}}